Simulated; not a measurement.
{"step": "AlH3(N(CH3)3)* → AlH2(N(CH3)3)* + H*", "covered_by": "Co*, 16 in the cell, or 17.6 a nm²", "face": "CoAl(110)", "about": "Part of a network of reactions for the thermal atomic layer deposition of CoAl on itself. The slab was cut from the crystal at rev-vdW-DF2's lattice (a = 2.839 Å), and is 6.2 Å thick, with its lowest 50% of atoms held and Al and Co outermost. It's the face that NiAl and RhAl have lowest in rev-vdW-DF2, and its surface energy is 5% above that of CoAl's own lowest, (210), at the middle of the film's range of chemical potentials. In rev-vdW-DF2's tests of this slab with Cl, CO and an adatom, a finer k-mesh than the energies' moved an energy of adsorption by up to 0.02 eV (0.8%), a wider cell (where the site was the same) by 0.006 eV (0.3%), and more held layers by 0.04 eV (1.9%), where the percentages are of those energies' mean size. The clean slab has no moment in rev-vdW-DF2, but r²SCAN+rVV10 has a magnetic state that is 41 meV an atom lower, which isn't used.", "method": "Plane-wave PAW DFT in our DFT code. rev-vdW-DF2 made the structures and vibrations, from starts that learned potentials proposed, and r²SCAN+rVV10, optB88-vdW and RPBE are single points on those structures. optB88-vdW is close kin to rev-vdW-DF2, so their agreement shows little. RPBE has no dispersion, so it binds large fragments too weakly, to the slab and to each other. A star marks what is adsorbed. Energies are electronic, with no zero-point energy unless they say so. PET-MAD ran with D3 dispersion. The slab is Al32Co32, with its lowest 32 atoms held, in a cell of 0.91 nm² by 27.5 Å, with a dipole correction. Its k-mesh is 2×2 shifted for structures and 3×3 shifted for energies, which are extrapolated from a Gaussian smearing of 0.2 eV. Each energy had a search for lower electronic states. rev-vdW-DF2's also tested for a magnet, and the other methods have spin only where it found one. In a bond or a structure the slab's atoms are marked (s) and the layer's (l), and z is from the slab's highest atom under the layer alone. Atoms count as bonded within 1.22 times the sum of their covalent radii plus 0.1 Å, and hollows of different stacking aren't told apart. Wavenumbers are with the slab held still, so by the reduced mass the stretch of a bond to one of its atoms is too low, by up to about half where that atom is much the lighter. The layer is held still too, so the stretch of a heavy atom's bond to one of its light atoms can be several times too low. The layer serves as the surface. Its atoms stay near their places in the lowest arrangement found in which all touch the slab, and none of the slab's moves by over about 1.8 Å. Each energy is taken against that layer alone. Whatever the equation names is added to the whole layer. Whether such a layer would form, or last at a process's temperature, isn't tested here. Each reactant and product is at its lowest found, in a cell of its own with the whole layer. But AlH3(N(CH3)3)* was sought by landing the free molecule, so a lower form may lie behind a barrier. A path may pass through such a form, and the values still count from the given one.", "the_layer_alone_in_rev-vdW-DF2": {"copies_by_their_bonds": {"Co to 2 Al and 2 Co": 16}, "contacts_of_bonding_length_between_copies": {"Co–Co": 32}}, "search": "The learned potential PET-MAD began 18 scans and 40 guesses with the bonds half made, and refined the lowest. Another search began from a low pose of AlH3(N(CH3)3)* that DFT had relaxed. DFT tried only the lowest few paths, and a lower one may exist. Moves between sites are taken to be faster than the step.", "known_errors": ["Against 15 barriers of small molecules on Ru, Rh, Ir and NiAl, derived from measurements (three are those of functionals that match molecular beams, one of them RPBE), the mean absolute error was 0.41 eV (46% of the mean size) in rev-vdW-DF2, 0.50 (55%) in r²SCAN+rVV10, 0.35 (39%) in optB88-vdW and 0.16 (18%) in RPBE. On average rev-vdW-DF2 put the 7 from the gas 0.56 eV (77%) too low, the 5 splittings on the surface 0.29 eV (31%) too low and the 3 recombinations 0.28 eV (22%) too high. In rev-vdW-DF2, 29 differences between them of over 0.2 eV (0.87 on average) were 58% off, and 86% had the right sign. So rev-vdW-DF2 missed our pass mark (0.2 eV and 25%, with differences under 50% off and 85% right in sign). RPBE met it. Trends between faces are barely tested. No measured case had a halogen, a precursor or a large ligand, or was on Mo or a silicide.", "In all 26 whole reactions that were checked against tabulated enthalpies (of metal halides, carbonyls and RuO₄), all four methods put the way from the gaseous precursor to the film too far uphill, by a mean 1.6 to 1.9 eV a molecule (47% to 57% of the mean size). Their spread doesn't show this error, and how it's shared among the steps is unknown.", "That check is of clean faces. Among spectators only two values were checked, water's binding among O on Ru and CO's barrier to burning among O on Rh (with 0.44 of a layer, against the measured 0.5), and the mean absolute error was 0.18 eV (20% of the mean size) in rev-vdW-DF2, 0.33 (37%) in r²SCAN+rVV10, 0.18 (21%) in optB88-vdW and 0.27 (30%) in RPBE. These are too few for a pass.", "A lower arrangement may exist. A fragment that is no step's reactant has seldom had such a start.", "Of 161 random states and tops on covered faces, a search twice as long from another seed found one lower by over 0.1 eV for 29 (18%), by 1.12 eV at most, and only a higher one for 25. It found one for 1 of the 2 that had none.", "In 14 random cases with no spin in the narrower cells, VASP's r²SCAN+rVV10 gave the saddles' heights over their two ends within 0.008 eV of this program's on average (1.0% of their mean size), and 0.04 eV at worst."], "outcome": "The top is a saddle that was converged on DFT's forces, with a negative curvature along its mode. DFT relaxations from its two sides gave the structures before and after it. Those could stop at 0.05 eV/Å, so either may be a shelf and no true minimum.", "top_above_the_reactants_eV": {"covered": {"rev-vdW-DF2": 0.24, "r²SCAN+rVV10": 0.25, "optB88-vdW": 0.23, "RPBE": 0.3, "range": "0.07 eV, 27% of their mean size (0.02 eV without RPBE)"}, "clean": {"rev-vdW-DF2": 0.04, "r²SCAN+rVV10": 0.05, "optB88-vdW": 0.05, "RPBE": 0.04}}, "top_above_the_free_molecule_eV": {"covered": {"rev-vdW-DF2": -2.79, "optB88-vdW": -2.6, "RPBE": -1.4, "signs": "agree"}, "clean": {"rev-vdW-DF2": -3.4, "r²SCAN+rVV10": -3.87, "optB88-vdW": -3.24, "RPBE": -2.44}}, "rise_of_the_top_from_the_clean_face_eV": {"rev-vdW-DF2": 0.61, "optB88-vdW": 0.63, "RPBE": 1.04, "range": "0.43 eV, 57% of their mean size (0.02 eV without RPBE)", "signs": "agree"}, "rates": {"about": "By transition-state theory, at kT/h over the highest in free energy of the top and the two sides, with no tunnelling, diffusion or count of equivalent paths. Where two fragments meet, a constant is per site, and is to be multiplied by both coverages. The adsorbate's atoms vibrate harmonically on a rigid slab, with imaginary modes and those under 50 cm⁻¹ raised to that, which understates the entropy of what is loosely bound. They leave out the layer's own vibrations and the entropy of its arrangements. The products apart have no energy here, so no rise to them is counted.", "°C": [200, 300, 400], "forward": {"rev-vdW-DF2_zero_point_change_to_the_top_eV": -0.02, "rev-vdW-DF2_prefactor_over_the_top_at_300_°C_per_s": "5.3e+12", "log10_rate_constant_per_s": {"rev-vdW-DF2": [10.4, 10.8, 11.1], "r²SCAN+rVV10": [10.3, 10.7, 11.1], "optB88-vdW": [10.5, 10.9, 11.2], "RPBE": [9.7, 10.2, 10.6], "range": [0.8, 0.7, 0.6], "range_without_RPBE": [0.2, 0.2, 0.1]}}, "from_the_gas": {"about": "Of an ideal gas that is trapped at every collision, and then either leaves or takes this step, on 15 sites a nm².", "collisions_per_site_and_s_at_10_Pa": [8600.0, 7800.0, 7200.0], "log10_chance_per_collision": {"rev-vdW-DF2": [0.0, 0.0, 0.0], "r²SCAN+rVV10": [0.0, 0.0, 0.0], "optB88-vdW": [0.0, 0.0, 0.0], "RPBE": [0.0, 0.0, 0.0], "range": [0.0, 0.0, 0.0], "range_without_RPBE": [0.0, 0.0, 0.0]}}}, "in_rev-vdW-DF2": {"apart": {"AlH3(N(CH3)3)*": "Al to 4 Co; H to 3 Co; H to 1 Co (×2)", "H*": "H to 3 Co"}, "along_the_path": {"before": {"eV_against_the_top_on_the_structures_mesh": -0.22, "parting_Al1–H15_Å": 1.98, "bonded": "Al to 4 Co; H to 3 Co; H to 1 Co (×2)"}, "top": {"eV_against_the_top_on_the_structures_mesh": 0.0, "parting_Al1–H15_Å": 2.93, "bonded": "Al to 4 Co; H to 1 Al and 3 Co; H to 1 Co (×2)"}, "after": {"eV_against_the_top_on_the_structures_mesh": -0.02, "parting_Al1–H15_Å": 3.13, "bonded": "Al to 4 Co; H to 1 Al and 3 Co; H to 1 Co (×2)"}}, "at_the_top": {"bonds_to_the_slab_Å": {"Al1–Co(l)": [2.31, 2.35, 2.4, 2.58], "H15–Co(l)": [1.63], "H15–Co(s)": [1.68, 1.81], "H15–Al(s)": [1.89], "H16–Co(l)": [1.55], "H17–Co(l)": [1.56]}, "own_bonds_Å": {"Al1–N6": 2.02, "C2–N6": 1.49, "N6–C7": 1.49, "N6–C11": 1.49, "Al1–H16": 1.93, "Al1–H17": 1.86}, "bader_charge_e": 0.53, "bader_charges_e": {"Al1": 1.85, "C2": 0.28, "N6": -1.15, "C7": 0.27, "C11": 0.27}, "work_function_eV": {"the_layer_alone": 5.24, "with_it": 3.08}, "moment_of_the_cell_μB": {"the_layer_alone": 33.8, "with_it": 30.67}, "wavenumbers_cm-1": "262i 48 56 64 145 157 176 233 258 280 286 292 334 375 380 411 413 525 639 801 849 891 976 982 1037 1084 1084 1222 1226 1227 1392 1393 1422 1430 1432 1434 1435 1450 1453 1463 1670 1686 2923 2925 2931 3007 3009 3014 3035 3035 3045", "structure_Å": "Al1 0.00 0.00 3.50; C2 -0.89 -0.07 6.26; H3 -0.69 0.08 7.33; H4 -1.17 -1.11 6.07; H5 -1.70 0.59 5.94; N6 0.34 0.26 5.48; C7 0.73 1.67 5.72; H8 0.95 1.82 6.79; H9 -0.09 2.33 5.40; H10 1.62 1.91 5.11; C11 1.45 -0.65 5.88; H12 2.34 -0.41 5.27; H13 1.67 -0.51 6.95; H14 1.16 -1.69 5.68; H15 -1.16 -0.79 0.93; H16 -1.59 1.10 3.55; H17 -0.73 -1.70 3.76; Co(l) -0.79 -1.74 2.20; Co(l) -1.47 1.06 2.00; Co(l) 1.17 1.34 1.90; Co(l) 1.82 -1.07 2.02; Al(s) -2.50 0.09 -0.07; Co(s) -1.64 -2.25 -0.03; Co(s) 0.01 0.01 0.04"}}, "doubts": ["Some of these results are doubtful; see the notes after them."], "notes_on_the_results": {"doubts": ["AlH3(N(CH3)3)* has a moment, but r²SCAN+rVV10 would make the whole slab a magnet. So that method ran without spin, and its energy includes rev-vdW-DF2's change with spin, of -4.13 eV.", "AlH3(N(CH3)3)* has a moment in RPBE that differs from rev-vdW-DF2's by over 2 μB, so that energy may include the slab's own magnetism.", "In rev-vdW-DF2 1 of 6 starts of AlH3(N(CH3)3)* didn't stay as they were. The lowest of those became AlH(N(CH3)3)* + 2 H*, 0.18 eV below the given state, which may be short-lived.", "On PET-MAD 66 of 112 starts of AlH3(N(CH3)3)* broke up, so it may split as it lands. Its state is only the lowest that stayed whole.", "On PET-MAD 21 of 112 starts of AlH3(N(CH3)3)* on the clean face broke up, so it may split as it lands. Its state is only the lowest that stayed whole.", "H* has a moment, but r²SCAN+rVV10 would make the whole slab a magnet. So that method ran without spin, and its energy includes rev-vdW-DF2's change with spin, of -4.93 eV.", "H* has a moment in RPBE that differs from rev-vdW-DF2's by over 2 μB, so that energy may include the slab's own magnetism.", "The top has a moment, but r²SCAN+rVV10 would make the whole slab a magnet. So that method ran without spin, and its energy includes rev-vdW-DF2's change with spin, of -4.02 eV.", "The top has a moment in RPBE that differs from rev-vdW-DF2's by over 2 μB, so that energy may include the slab's own magnetism.", "The layer alone has a moment, but r²SCAN+rVV10 would make the whole slab a magnet. So that method ran without spin, and its energy includes rev-vdW-DF2's change with spin, of -5.00 eV.", "The layer alone has a moment in RPBE that differs from rev-vdW-DF2's by over 2 μB, so that energy may include the slab's own magnetism."]}, "run_times": ["a search for a fragment's layers with the learned potential PET-MAD (85 atoms): 2,120 s on 16 vCPUs (AMD EPYC).", "anneals by molecular dynamics, and relaxations with a learned potential, and not DFT (80 atoms): 112 s on one shared H100.", "relaxations with a learned potential, and not DFT (80 atoms): 1 s on one shared H100.", "rev-vdW-DF2 relaxation of a slab in our DFT code, 5 runs (80 atoms): 163 to 466 s each on 16 vCPUs (AMD EPYC, Intel Xeon).", "rev-vdW-DF2 single point on a slab in our DFT code, with a search for lower electronic states, 6 runs (80 to 97 atoms): 59 to 561 s each on 16 vCPUs (AMD EPYC, Intel Xeon).", "a search for a fragment's poses with the learned potential PET-MAD (97 atoms): 820 s on 16 vCPUs (AMD EPYC).", "a search for a step's saddles with the learned potential PET-MAD, 2 runs (97 atoms): 1,883 to 2,456 s each on 16 vCPUs (AMD EPYC, Intel Xeon).", "rev-vdW-DF2 search for a saddle and its ends in our DFT code, with the learned potential PET-MAD choosing the steps, 3 runs (97 atoms): 2,114 to 11,065 s each on 16 vCPUs (AMD EPYC, Intel Xeon).", "r²SCAN+rVV10 single point on a slab in our DFT code, with a search for lower electronic states, 2 runs (80 to 97 atoms): 167 to 331 s each on 16 vCPUs (AMD EPYC, Intel Xeon).", "optB88-vdW single point on a slab in our DFT code, with a search for lower electronic states, 2 runs (80 to 97 atoms): 235 to 1,063 s each on 16 vCPUs (AMD EPYC, Intel Xeon).", "RPBE single point on a slab in our DFT code, with a search for lower electronic states, 2 runs (80 to 97 atoms): 241 to 345 s each on 16 vCPUs (Intel Xeon).", "rev-vdW-DF2 relaxation of a held top in our DFT code, with the learned potential PET-MAD choosing the steps (97 atoms): 798 s on 16 vCPUs (Intel Xeon).", "rev-vdW-DF2 force constants of an adsorbate by finite differences in our DFT code, 3 runs (97 atoms): 1,111 to 2,565 s each on 16 vCPUs (Intel Xeon)."]}